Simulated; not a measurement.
{"formula": "Ca3C3Br2", "space_group": "Cmcm", "property": "refractive index and optical absorption", "method": {"name": "r²SCAN by independent particles, moved to HSE06's gap, without excitons, local fields, phonons or spin–orbit coupling", "program": "dft", "known_error": "In our tests on 54 crystals with direct gaps over 1.2 eV, it missed the refractive index measured below the gap by 3% on average, while Abbe numbers were about a quarter too high, and absorption near the edge was often only half the measured."}, "notes": ["Local fields, which are strong in a molecule or a molecular ion, would lower the index most along its bonds, and can halve the birefringence.", "The onsets share the error of HSE06's gap. In our tests on 150 semiconductors to which it gave 1 to 4 eV, HSE06 missed the measured gap by 0.3 eV on average, and was up to about 1 eV too narrow in ionic ones.", "Coordinates of k are in the reciprocal axes of the conventional cell.", "The remaining notes are on the crystal's structure and ground state.", "The gap in r²SCAN is typically 20 to 30% too narrow, by our tests."], "caution": "Some of these results are doubtful; see the notes after them.", "values": {"refractive_index_at_long_wavelengths": 2.24, "electronic_permittivity": 5.02, "refractive_index_at_589_nm": 2.58, "refractive_index_at_589_nm_by_polarisation": {"along a": 2.13, "along b": 2.14, "along c": 3.31}, "birefringence_at_long_wavelengths": 0.564, "birefringence_at_589_nm": 1.177, "abbe_number": null, "onset_of_direct_absorption_at_1_per_μm_eV": 2.14, "onset_above_band_gap_eV": 0.17, "onset_of_direct_absorption_at_10_per_μm_eV": 2.81, "direct_absorption_at_589_nm_per_μm": 0.27, "efficiency_of_an_ideal_solar_cell_0.5_μm_thick_by_direct_absorption_percent": 18.0}, "structure": {"cell": {"a": 3.912, "b": 13.906, "c": 11.723}, "sites": [["Ca", "4c", 0, 0.1268, 0.25], ["Ca", "8f", 0, 0.3387, 0.0594], ["C", "4c", 0, 0.7424, 0.25], ["C", "8f", 0, 0.2665, 0.637], ["Br", "4a", 0, 0, 0], ["Br", "4c", 0, 0.4698, 0.25]], "relaxed_in": "r²SCAN", "starting_structure": "a calculated one, made by putting other elements into a structure from the Materials Project or the Crystallography Open Database and relaxing it with the learned potential PET-OMat"}, "ground_state": {"method": "r²SCAN", "program": "dft", "energy_above_hull_meV_per_atom": 0, "magnetic_order": "none"}, "notes_on_the_results": {"notes": ["Every transition is moved up by 0.43 eV, which makes the least direct gap 2.05 eV, as in HSE06. The band gap in HSE06 is 1.97 eV, and without phonons nothing is absorbed between the two.", "The transition across r²SCAN's least direct gap, at the zone-boundary point k = (0, 1, 0), is forbidden or nearly so: its Kane energy 2|p|²/m is under 0.01 eV. The first transition at that point whose mean Kane energy is 1 eV or more lies 0.07 eV higher.", "Some polarisation reaches 1 per μm at 2.11 eV, and at 2.65 eV all of them do, a spread of 0.54 eV. By axis, it is first reached at 2.56 eV along a, 2.65 eV along b and 2.11 eV along c.", "Up to 9 eV, the mean ε₂, smoothed by 0.1 eV, has peaks of 3.2 at 3.1 eV, 4.7 at 4.1 eV and 3.0 at 5.5 eV.", "Light of 589 nm lies above the direct gap, so the index there is the real part of a complex one, which we haven't tested and which can change fast with the wavelength. The mean index rises by 0.0904 from 656 to 486 nm, for an Abbe number of 17.6, which doesn't count, since the crystal absorbs at or near those wavelengths.", "Sunlight (AM1.5G) offers 15.3 mA/cm² above the band gap of 1.97 eV, of which a film 500 nm thick on a mirror, with no reflection at its front, absorbs 11.8 by direct transitions. With only the radiative loss of a perfect absorber with that gap, a film's efficiency would be 18.0%."]}, "run_times": {"this_property": ["HSE06 single point with band energies (16 atoms, 48 k-points, bands at 2 k-points): 21 s on 16 vCPUs (AMD EPYC).", "r²SCAN single point with independent-particle optics (16 atoms, 81 k-points, 148 bands, k·p interpolation between the k-points): 63 s on 4 vCPUs (AMD EPYC).", "r²SCAN single point with independent-particle optics (16 atoms, 81 k-points, 1 k-point for the optics, 56 empty bands): 15 s on 4 vCPUs (AMD EPYC).", "Together these used 11 vCPU-minutes."]}}